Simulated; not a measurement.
{"material": "amorphous SiO₂/largely crystalline HfO₂ with an oxide layer of Bi, at 3.6×10¹⁴ cations/cm²", "family": "thinner and thicker dipole layers between amorphous silica and largely crystalline hafnia", "design": {"dopant": "Bi", "codopant": null, "share": 50, "cations": 4}, "added_cations_1e14_per_cm2": {"Bi": 3.63}, "method": "Learned potentials made this structure. NEP89 quenched the two films, and PET-MAD relaxed them, and then, with every mass set to 25 u, melted the middle of the stack at 5000 K, held it at 3200 K for 4.5 ps, cooled it to 1400 K in 9 ps and then to 100 K, and relaxed it. r²SCAN at 500 eV (PAW, Γ point, dipole correction) then relaxed it for up to 12 steps, towards 0.12 eV/Å. Atoms tagged 0 stayed where the potentials put them, and those tagged 2 moved as one body. The undoped stacks' and crystalline oxides' values were calculated beforehand in the DFT code, with the same PAW files. A threshold shift is the vacuum step of a blank, which is the same stack with a layer of HfO₂, less this stack's. The blank's layer has as many cations as this one. What HSE06 adds to the blank is taken from a blank with eight. No cell was tested for whether bonds still join the silica to the hafnia.", "check_against_measurements": "At this dose the method failed its check. With La, Al and Y, mean shifts from the blank were 0.165 V off, where predicting no shift gives 0.166, though the three came out in the measured order. From the stack with no layer, which wasn't the check's zero, they were 0.05 V off. The measured values were interpolated or scaled from other doses, and the other elements and quantities are unchecked at this one. No measured shift was compared for Bi.", "limits": "There is no silicon channel, gate metal or fixed charge, and the layer was put at the interface by hand. The potentials have no explicit long-range electrostatics. PET-MAD's energies favour large dipoles more than r²SCAN's do, so it probably exaggerates differences between layers. The slab's free faces can set its gap. The melt's height is fixed by an assumed volume for each oxide, which the added thickness mostly repeats.", "note": "This is one small glass. Its step scatters from glass to glass by 0.6 to 1.2 V, depending on the layer, so only the mean of many is a prediction. A state's shares are as the DFT code divides it among the atoms, and another division would give other shares.", "zero_of_the_shifts": "The blank only adds HfO₂ to HfO₂, which should shift nothing, yet its vacuum step lies 0.21 ± 0.05 V from that of the stack with no layer, for an unknown cause. So the zero of these shifts is unsure by about that much, and those from the blank were mostly more negative than the measured ones.", "threshold_shift_of_all_cells_V": {"mean": -0.483, "standard_error": 0.069, "cells": 128, "mean_from_the_stack_with_no_layer": -0.269}, "r2SCAN": {"vacuum_step_hafnia_less_silica_eV": -0.979, "slab_gap_eV": 3.57, "highest_filled_state_shares": {"Si": 0.02, "O": 0.87, "Hf": 0.02, "Bi": 0.09}, "lowest_empty_state_shares": {"Si": 0.03, "O": 0.43, "Hf": 0.0, "Bi": 0.53}, "threshold_shift_V": -0.342, "largest_force_left_eV_per_angstrom": 0.065, "dopants": {"Bi": {"effective_coordination_number": 3.19, "oxygen_bond_angstrom": 2.156, "share_of_its_oxygens_on_Si": 0.69, "share_of_its_oxygens_on_Hf": 0.31}}, "Si_O_Si_bridges": 40, "oxygens_on_one_Si": 16, "O_O_bonds": 0}, "structure_from_the_learned_potentials": {"cell_angstrom": [10.5, 10.5, 28.0], "elements": "Si Si O O O O Si Si O Si Si Si O O Si O O O O O Si Si Si O Si Si O O Si Si O Si O O O O O Si Si O O O O O O O O O O O Si O Si O O O Si O O O Si O O O O O O O O Si Si O O O O O Hf Hf Hf O O O Hf O O O O O Hf O Hf O Hf O O O O Hf O O Hf O Hf Hf Hf O O Hf Hf O Hf O O O O O Hf O O O O O Hf Hf Hf O Hf O Hf O O O O O O Hf O O O O O Hf O Hf Bi O Bi O Bi O Bi O O O", "tags": "1110111010001000001010101001111100010000111001100100101001011110011001011121111112121222212121211222122211121122221211122121211222111122222211211111111111", "positions_angstrom": [[10.092, 4.018, 15.914], [8.172, 1.028, 9.093], [1.974, 5.743, 9.468], [2.651, 1.291, 7.122], [10.364, 2.508, 15.357], [3.606, 0.404, 16.971], [3.331, 8.938, 9.792], [8.625, 1.405, 6.012], [6.309, 0.715, 17.236], [2.862, 2.906, 7.052], [1.826, 6.92, 8.405], [10.411, 3.842, 5.962], [1.784, 6.238, 15.476], [6.499, 3.457, 7.286], [7.624, 4.631, 7.33], [4.256, 3.054, 6.131], [7.015, 5.874, 6.506], [8.949, 10.359, 5.59], [4.554, 7.919, 10.162], [7.37, 8.236, 5.464], [10.191, 0.996, 15.924], [3.783, 0.12, 7.159], [2.087, 4.143, 9.619], [3.461, 9.398, 6.128], [5.912, 7.815, 11.069], [7.291, 8.768, 8.67], [8.755, 1.414, 7.655], [7.94, 6.681, 13.308], [10.24, 0.899, 11.271], [7.232, 3.923, 10.056], [9.732, 2.272, 11.988], [6.271, 4.023, 14.968], [2.096, 7.242, 5.259], [6.136, 8.044, 7.78], [7.091, 1.838, 5.526], [5.979, 8.785, 12.344], [9.135, 4.276, 6.875], [0.604, 6.722, 5.746], [6.324, 7.329, 6.316], [3.176, 3.6, 8.511], [3.708, 1.503, 12.324], [8.988, 7.181, 16.767], [7.697, 2.39, 9.821], [7.843, 4.937, 8.893], [9.776, 2.42, 5.38], [7.23, 8.022, 10.098], [1.892, 8.262, 9.337], [1.421, 3.504, 6.545], [3.222, 7.095, 7.582], [8.1, 4.64, 11.351], [3.409, 7.758, 6.104], [8.639, 8.682, 7.711], [7.208, 5.531, 12.466], [4.869, 7.239, 5.595], [0.347, 8.142, 13.753], [10.0, 7.893, 5.481], [8.78, 8.806, 6.062], [9.976, 10.134, 12.242], [7.026, 10.352, 8.918], [5.681, 3.826, 10.427], [2.548, 0.463, 11.979], [6.548, 4.323, 13.341], [0.529, 3.62, 9.658], [5.224, 0.85, 6.935], [3.758, 9.966, 8.62], [1.344, 1.085, 11.057], [2.533, 3.922, 11.166], [0.204, 5.249, 5.126], [0.657, 6.54, 7.363], [0.367, 9.717, 13.509], [5.748, 2.313, 6.414], [9.435, 0.504, 9.943], [3.83, 2.515, 18.358], [8.892, 5.903, 18.942], [7.891, 2.492, 22.869], [7.231, 2.848, 15.485], [7.383, 5.957, 17.436], [4.74, 4.336, 18.79], [4.858, 7.781, 18.766], [0.843, 0.622, 17.04], [6.589, 5.52, 15.565], [2.641, 5.997, 22.863], [10.004, 7.643, 18.658], [10.333, 2.495, 22.812], [0.867, 2.467, 19.226], [7.893, 5.991, 22.864], [2.634, 9.496, 22.866], [10.286, 7.748, 20.855], [9.038, 7.744, 22.442], [3.674, 6.088, 19.051], [6.451, 9.492, 21.342], [4.74, 3.414, 14.955], [9.038, 0.741, 22.444], [0.947, 6.001, 19.083], [7.564, 4.238, 21.052], [1.847, 10.391, 13.354], [6.201, 9.492, 19.144], [3.785, 0.743, 22.442], [5.037, 0.742, 20.857], [7.566, 0.74, 21.056], [2.292, 6.122, 17.411], [5.037, 7.741, 20.855], [3.785, 7.745, 22.439], [3.787, 4.244, 22.443], [10.155, 0.806, 18.802], [0.85, 7.947, 17.132], [8.855, 4.135, 17.006], [1.201, 5.997, 21.336], [7.405, 9.515, 17.217], [6.188, 6.085, 19.189], [6.451, 5.991, 21.341], [7.565, 7.743, 21.054], [5.037, 4.242, 20.859], [10.288, 0.743, 20.856], [0.95, 9.582, 19.201], [10.334, 5.996, 22.809], [0.028, 6.985, 15.296], [8.886, 2.464, 18.917], [6.174, 2.341, 19.256], [2.315, 7.747, 21.048], [2.316, 0.746, 21.05], [3.647, 9.523, 19.128], [6.45, 2.489, 21.342], [7.386, 2.457, 17.486], [1.198, 9.496, 21.337], [8.965, 9.418, 18.542], [4.856, 0.707, 18.703], [10.329, 9.496, 22.811], [1.202, 2.495, 21.339], [2.64, 2.496, 22.868], [6.328, 7.752, 17.261], [7.511, 9.241, 15.261], [6.324, 4.177, 17.608], [3.44, 7.852, 17.209], [5.076, 9.492, 22.809], [9.038, 4.24, 22.439], [5.082, 2.492, 22.816], [5.084, 5.996, 22.815], [7.886, 9.492, 22.874], [2.316, 4.245, 21.052], [3.57, 4.632, 17.072], [10.122, 4.175, 18.8], [10.288, 4.241, 20.853], [2.326, 9.522, 17.621], [4.391, 3.493, 12.15], [0.775, 4.331, 17.036], [6.336, 7.874, 14.27], [10.187, 10.381, 14.819], [10.457, 4.134, 11.626], [9.944, 5.098, 14.758], [3.158, 2.664, 16.294], [3.1, 9.692, 11.18], [8.878, 0.905, 16.889], [5.993, 6.257, 11.633]]}, "structure_after_r2SCAN": {"cell_angstrom": [10.5, 10.5, 28.0], "elements": "Si Si O O O O Si Si O Si Si Si O O Si O O O O O Si Si Si O Si Si O O Si Si O Si O O O O O Si Si O O O O O O O O O O O Si O Si O O O Si O O O Si O O O O O O O O Si Si O O O O O Hf Hf Hf O O O Hf O O O O O Hf O Hf O Hf O O O O Hf O O Hf O Hf Hf Hf O O Hf Hf O Hf O O O O O Hf O O O O O Hf Hf Hf O Hf O Hf O O O O O O Hf O O O O O Hf O Hf Bi O Bi O Bi O Bi O O O", "tags": "1110111010001000001010101001111100010000111001100100101001011110011001011121111112121222212121211222122211121122221211122121211222111122222211211111111111", "positions_angstrom": [[10.332, 4.015, 15.992], [8.199, 1.007, 9.1], [1.954, 5.727, 9.45], [2.651, 1.291, 7.122], [10.618, 2.499, 15.461], [3.842, 0.356, 17.058], [3.38, 8.916, 9.795], [8.625, 1.405, 6.012], [6.546, 0.664, 17.309], [2.862, 2.906, 7.052], [1.826, 6.92, 8.405], [10.411, 3.842, 5.962], [2.068, 6.241, 15.556], [6.499, 3.457, 7.286], [7.624, 4.631, 7.33], [4.256, 3.054, 6.131], [7.015, 5.874, 6.506], [8.949, 10.359, 5.59], [4.611, 7.906, 10.176], [7.37, 8.236, 5.464], [10.411, 0.97, 15.978], [3.783, 0.12, 7.159], [2.092, 4.134, 9.625], [3.461, 9.398, 6.128], [5.971, 7.789, 11.09], [7.291, 8.768, 8.67], [8.755, 1.414, 7.655], [8.047, 6.636, 13.292], [10.32, 0.801, 11.242], [7.272, 3.905, 10.06], [9.792, 2.149, 11.996], [6.458, 3.986, 15.009], [2.096, 7.242, 5.259], [6.136, 8.044, 7.78], [7.091, 1.838, 5.526], [6.064, 8.726, 12.384], [9.135, 4.276, 6.875], [0.604, 6.722, 5.746], [6.324, 7.329, 6.316], [3.176, 3.6, 8.511], [3.826, 1.549, 12.17], [9.244, 7.125, 16.849], [7.753, 2.38, 9.823], [7.843, 4.937, 8.893], [9.776, 2.42, 5.38], [7.27, 8.015, 10.094], [1.928, 8.245, 9.359], [1.421, 3.504, 6.545], [3.222, 7.095, 7.582], [8.161, 4.594, 11.348], [3.409, 7.758, 6.104], [8.639, 8.682, 7.711], [7.285, 5.5, 12.466], [4.869, 7.239, 5.595], [0.619, 8.174, 13.87], [10.0, 7.893, 5.481], [8.78, 8.806, 6.062], [10.163, 10.011, 12.211], [7.026, 10.352, 8.918], [5.722, 3.791, 10.452], [2.651, 0.495, 11.918], [6.645, 4.298, 13.367], [0.547, 3.577, 9.672], [5.224, 0.85, 6.935], [3.758, 9.966, 8.62], [1.413, 1.052, 10.993], [2.556, 3.932, 11.172], [0.204, 5.249, 5.126], [0.657, 6.54, 7.363], [0.554, 9.73, 13.524], [5.748, 2.313, 6.414], [9.455, 0.434, 9.937], [4.061, 2.46, 18.444], [9.124, 5.847, 19.021], [8.121, 2.442, 22.952], [7.439, 2.825, 15.528], [7.62, 5.908, 17.492], [4.988, 4.278, 18.873], [5.104, 7.727, 18.852], [1.057, 0.537, 17.077], [6.808, 5.48, 15.613], [2.871, 5.947, 22.946], [10.241, 7.585, 18.747], [10.563, 2.445, 22.895], [1.098, 2.416, 19.291], [8.123, 5.941, 22.947], [2.864, 9.446, 22.949], [10.516, 7.698, 20.938], [9.267, 7.694, 22.524], [3.92, 6.036, 19.138], [6.68, 9.442, 21.424], [4.932, 3.365, 15.032], [9.268, 0.691, 22.527], [1.187, 5.962, 19.179], [7.794, 4.189, 21.135], [1.996, 10.48, 13.338], [6.445, 9.444, 19.216], [4.015, 0.693, 22.525], [5.267, 0.692, 20.94], [7.796, 0.69, 21.139], [2.549, 6.071, 17.508], [5.267, 7.691, 20.938], [4.015, 7.695, 22.522], [4.017, 4.194, 22.526], [10.39, 0.76, 18.876], [1.096, 7.902, 17.228], [9.087, 4.093, 17.068], [1.431, 5.947, 21.419], [7.641, 9.462, 17.288], [6.432, 6.026, 19.266], [6.681, 5.941, 21.424], [7.795, 7.693, 21.137], [5.267, 4.192, 20.942], [10.518, 0.693, 20.939], [1.189, 9.55, 19.285], [10.564, 5.946, 22.892], [0.316, 6.981, 15.392], [9.114, 2.417, 18.974], [6.407, 2.301, 19.326], [2.545, 7.697, 21.13], [2.546, 0.696, 21.133], [3.891, 9.475, 19.224], [6.68, 2.439, 21.425], [7.614, 2.414, 17.529], [1.428, 9.446, 21.419], [9.204, 9.366, 18.609], [5.098, 0.661, 18.784], [10.559, 9.446, 22.894], [1.432, 2.445, 21.421], [2.87, 2.446, 22.95], [6.572, 7.696, 17.345], [7.723, 9.151, 15.326], [6.557, 4.132, 17.672], [3.691, 7.807, 17.306], [5.306, 9.442, 22.892], [9.268, 4.19, 22.522], [5.312, 2.442, 22.898], [5.313, 5.946, 22.898], [8.116, 9.442, 22.957], [2.546, 4.195, 21.135], [3.802, 4.567, 17.164], [10.345, 4.125, 18.885], [10.518, 4.191, 20.936], [2.576, 9.467, 17.719], [4.434, 3.549, 12.155], [1.003, 4.345, 17.119], [6.491, 7.834, 14.317], [10.342, 10.445, 14.789], [10.486, 4.029, 11.654], [10.203, 5.095, 14.832], [3.39, 2.605, 16.376], [3.177, 9.678, 11.184], [9.103, 0.864, 16.943], [6.07, 6.218, 11.63]]}, "run_times": ["melt and quench of 2 cells with the learned potential PET-MAD, 64 runs (154 atoms): 1,754 to 5,091 s each on 4 vCPUs (AMD EPYC, Intel Xeon).", "r²SCAN relaxation, 128 runs (154 atoms): 95 to 1,143 s each on 16 vCPUs (AMD EPYC, Intel Xeon).", "HSE06 single point, 4 runs (154 atoms): 344 to 1,081 s each on 16 vCPUs (AMD EPYC, Intel Xeon)."]}